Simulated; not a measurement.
{"formula": "VMnIrZn", "space_group": "F-43m", "property": "magnetic moments under pressure", "method": {"name": "r²SCAN, from cells of slightly less and more volume with the shape and atoms relaxed, at 0 K", "program": "dft", "known_error": "In our tests of r²SCAN on three strongly magnetic metals, the net moment's fall with pressure was within 12% of the measured one in two of them, but three times too small in YFe₂, and in 29 crystals whose d ln m/d ln V was 1 or more, another meta-GGA found no magnetic order in half, and typically differed by a factor of two in the rest."}, "notes": ["r²SCAN can give V, Cr or Mn moments that are too large, or that the real metal lacks, and may then make it far too soft. In one test, on ten metals in which a third or more of the atoms were of those elements and had at least 1 μB, three bulk moduli were 24 to 43% below the measured ones, and the rest within 18%.", "The values leave out spin–orbit coupling.", "The remaining notes are on the crystal's structure and ground state.", "r²SCAN can give a metal moments that are too large, or that the real one lacks, and can choose the wrong order."], "caution": "The crystal's structure or ground state is in some doubt; see the notes after the results.", "structure": {"cell": {"a": 6.021}, "sites": [["V", "4a", 0, 0, 0], ["Mn", "4c", 0.25, 0.25, 0.25], ["Ir", "4d", 0.75, 0.75, 0.75], ["Zn", "4b", 0.5, 0.5, 0.5]], "relaxed_in": "r²SCAN", "starting_structure": "a calculated one from the Open Quantum Materials Database"}, "values": {"log_moment_slope_with_log_volume": 1.42, "hydrostatic_bulk_modulus_GPa": 166}, "ground_state": {"method": "r²SCAN", "program": "dft", "energy_above_hull_meV_per_atom": 75, "magnetic_order": "ferrimagnetic", "kind_of_order_is_decided_in_this_method": false}, "notes_on_the_results": {"notes": ["With 2% less and more volume (steps of 0.02 in ln V), and the shape and atoms relaxed, in the same magnetic order, the pressure changes by +3.46 and −3.18 GPa, which is a bulk modulus of 166 GPa.", "The integral of the spin density's size, which is 1.37 μB per atom, changes by −2.89% when squeezed and by +2.78% when stretched, so d ln m/d ln V is 1.42. The net moment changes by −0.049 and +0.031 μB per formula unit.", "The remaining notes are on the crystal's structure and ground state.", "The magnetic order is undecided, since the lowest states are too close to rank with confidence."]}, "run_times": {"this_property": ["r²SCAN relaxation in a fixed cell, 3 runs (4 atoms, 16×16×16 k-mesh, spin-polarised, 1 step): 5 to 8 s each on 16 vCPUs (AMD EPYC), summing to 19 s."]}}